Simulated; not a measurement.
{"formula": "In(NH3)(NH2)F2", "space_group": "P2_1/c", "property": "band gap", "method": {"name": "HSE06, without phonons or spin–orbit coupling, but for the values that name the coupling", "program": "dft", "known_error": "In our tests on ten ionic halides to which it gave 4 to 6 eV, HSE06 was 1.1 to 2.6 eV narrower than the measured band gap."}, "values": {"band_gap_eV": 5.32, "gap_type": "direct", "valence_top_at": "Γ", "conduction_bottom_at": "Γ", "least_direct_gap_eV": 5.32, "band_gap_with_spin_orbit_eV": 5.32}, "structure": {"cell": {"a": 7.685, "b": 5.384, "c": 10.854, "beta": 128.69}, "sites": [["In", "4e", 0.2159, 0.0711, 0.3556], ["N", "4e", 0.0192, 0.1413, 0.858], ["N", "4e", 0.3587, 0.1737, 0.7765], ["H", "4e", 0.0604, 0.7175, 0.6029], ["H", "4e", 0.1219, 0.0071, 0.9385], ["H", "4e", 0.2662, 0.1343, 0.6594], ["H", "4e", 0.3954, 0.006, 0.8325], ["H", "4e", 0.4917, 0.754, 0.1843], ["F", "4e", 0.1848, 0.6546, 0.0005], ["F", "4e", 0.4753, 0.6916, 0.9145]], "relaxed_in": "r²SCAN+rVV10", "starting_structure": "a calculated one from the Materials Project"}, "ground_state": {"method": "r²SCAN+rVV10", "program": "dft", "energy_above_hull_meV_per_atom": 0, "band_gap_eV": 4.2, "magnetic_order": "none"}, "notes_on_the_results": {"notes": ["Spin–orbit coupling doesn't change the gap in r²SCAN on this structure, and so is taken not to change HSE06's."]}, "run_times": {"this_property": ["HSE06 single point with band energies (40 atoms, 18 k-points, bands at 6 k-points): 26 s on 16 vCPUs (AMD EPYC).", "r²SCAN single point (40 atoms, 32 k-points): 19 s on 4 vCPUs (AMD EPYC).", "r²SCAN single point (40 atoms, 120 k-points): 7 s on 16 vCPUs (AMD EPYC).", "r²SCAN single point with band energies, 2 runs (40 atoms, 32 k-points): 7 s (bands at 5 k-points) and 16 s (bands at 84 k-points) on 16 vCPUs (AMD EPYC).", "r²SCAN+SOC single point with band energies (40 atoms, 32 k-points, with a search for the band edges over many further k-points): 23 s on 16 vCPUs (AMD EPYC).", "Together these used 22 vCPU-minutes.", "Of these, the runs added for a study of the band edges with spin–orbit coupling (methods run: r²SCAN, r²SCAN+SOC) used 15 vCPU-minutes.", "A calculation may also rest on runs that weren't added for it."]}}